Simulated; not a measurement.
{"formula": "AgGa2Al2", "space_group": "R-3m", "property": "plasma frequency and Fermi velocity", "method": {"name": "r²SCAN", "program": "The DFT code and BoltzTraP2 26.3.1", "known_error": "In our tests on 28 metals, its plasma frequencies missed the measured ones by 13% in the median and were mostly too high, most of all in the magnets Fe and FeSn, at 1.7 and 2.6 times the measured."}, "notes": ["BoltzTraP2 interpolated the bands from 1633 irreducible k-points. The sums over the Fermi surface are at 300 K, without spin–orbit coupling. The plasma frequency is Drude's, unscreened. All electrons are taken to have one mean free path λ, which isn't calculated. Correlations that make electrons heavier are left out."], "structure": {"cell": {"a": 2.892, "c": 35.083}, "sites": [["Ag", "3a", 0, 0, 0], ["Ga", "6c", 0, 0, 0.1312], ["Al", "6c", 0, 0, 0.3988]], "relaxed_in": "r²SCAN", "starting_structure": "a calculated one from the Alexandria database"}, "values": {"plasma_frequency_eV": 9.2, "rms_fermi_velocity_1e5_m_per_s": 12.8, "resistivity_times_mean_free_path_1e-16_ohm_m2": 7.93, "lowest_plasma_frequency_eV": 8.88, "highest_plasma_frequency_eV": 9.35, "resistivity_times_mean_free_path_along_best_axis_1e-16_ohm_m2": 7.65, "resistivity_times_mean_free_path_along_worst_axis_1e-16_ohm_m2": 8.57}, "ground_state": {"method": "r²SCAN", "program": "dft", "energy_above_hull_meV_per_atom": 101, "magnetic_order": "none"}, "notes_on_the_results": {"notes": ["The plasma frequency is 9.35 eV in the ab plane and 8.88 along c, with a root mean square of 9.20. On their own k-mesh, these sums have 0.34 states per eV and atom at the Fermi level.", "The resistivity times λ is 7.65 × 10⁻¹⁶ Ω m² in the ab plane and 8.57 along c, with a harmonic mean of 7.93."]}, "run_times": {"this_property": ["r²SCAN single point with band energies, 5 runs (5 atoms, 675 k-points): from 10 s (bands at 111 k-points) to 22 s (bands at 320 k-points) on 4 vCPUs (AMD EPYC), summing to 80 s.", "r²SCAN single point with band energies, 2 runs (5 atoms, 675 k-points): 7 s (bands at 765 k-points) and 10 s (bands at 1,633 k-points) on 16 vCPUs (AMD EPYC).", "BoltzTraP2, band interpolation and Boltzmann transport, 4 runs (5 atoms): from 7 s (5 bands, 111 irreducible k-points) to 20 s (6 bands, 1,633 irreducible k-points) on 4 vCPUs (AMD EPYC), summing to 46 s.", "Together these used 13 vCPU-minutes."]}}